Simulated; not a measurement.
{"property": "core-level binding energies and their shifts (XPS)", "surface": "bare hexagonal La₂O₃(0001)", "species": "F2 (fluorine), after a reaction on the surface. It is split into 2 × F (bonded to the surface's La). Within the adsorbate 1 F–F bond opened. Within the slab 1 La–O bond opened and 1 La–O and 1 O–O bonds formed.", "structure_from": "r²SCAN+rVV10 in our DFT code relaxed it, after a search with a learned potential. That search was for the whole adsorbate and met this product on the way, so other products may lie lower, and the barrier to it wasn't calculated. In that functional it lies at -5.52 eV from the clean slab and the free adsorbate.", "series": ["Core levels of the products of the adsorption of fluorinating gases on bare hexagonal La₂O₃(0001), changing the gas", "Core levels of the products of the adsorption of F2 on bare oxides, changing the oxide"], "slab": "The slab was cut from the bulk crystal, with 2 layers of five planes, of which the lowest is held. Its back is bare and relaxed. Here its cell has 54 O, 36 La and 2 F in all, on 1.20 nm², which makes 0.83 of the added species per nm².", "definition": "A binding energy is the energy that takes one electron out of that atom's core shell, with the other electrons relaxed and the nuclei held, as in the main line of an X-ray photoelectron spectrum (XPS). It counts from the clean face's vacuum level, with the substrate's own lines held where they are on the clean face, as spectra are aligned in practice. A measured spectrum counts from the sample's Fermi level, and so lies several eV lower, so it's the distances between the lines here, the substrate's included, that compare with one. A shift is this line less the other, so that a positive one is a higher binding energy. Its initial-state part is the change in the depth of the shell's Kohn–Sham level without a hole, and its final-state part is the rest, which is negative where the hole is better screened. Satellites, multiplets and vibrations are left out.", "method": "Plane-wave PAW DFT in VASP 6.6.1, in r²SCAN, HSE06 and PBEsol, all on that one structure, with a cutoff of 450 eV, real-space projectors, Gaussian smearing of 0.05 eV, the Γ point, and the Coulomb kernel cut off across the vacuum. The PAW files are O, La and F. Each energy is the difference of two self-consistent total energies, with and without the hole (ΔSCF). The hole is spherical and has no spin, and the rest of the core is frozen. The runs have no spin. The electron leaves the slab. Our own classical correction turns the thin slab, with a hole in every cell, into a thick solid with one hole. It treats the hole as a charge in a layered dielectric (after Komsa and Pasquarello, Phys. Rev. Lett. 110, 095505, 2013), whose permittivity is the slab's own answer to a field in r²SCAN. With a hole the bands' fillings are held, with few or no empty bands, so VASP's warnings of too few bands and of their order are expected. The energy is minimised until a step gains under 3 meV, or for at most 16 steps (twice, if those still gain over 30), in PBEsol from the ground state's orbitals, and then in each other functional from the last one's. That aims at the state which grows out of the ground state, though where the hole pulls an empty level down, electrons can drift into it. Charges are Bader's, from critic2, and count the hole's own. They're only a rough guide to a shift, since a hole makes its atom's basin swell, and the border between two atoms of one element moves easily. So a species' gain of Bader electrons overstates what the hole draws from the slab, most of all where its atom is bonded to the surface. A bond here is a distance within about 0.4 Å of the sum of two covalent radii.", "scale": "The calculation gives only differences, so each functional is made to match one measured line of each element, which no shift depends on: F 1s at 694.31 eV in HF gas (as given by Beach, 1985); O 1s at 539.9 eV in H2O gas (as given by Ozaki et al., 2016).", "known_errors": "Our lab check was on OH, water and small molecules on oxides, half of them on TiO₂. r²SCAN missed 14 measured shifts between two lines of one element in one sample by 0.30 eV on average, or 11% of their mean size (HSE06 by 0.31 eV and PBEsol by 0.29 eV), and by 1.1 at most, and had the right sign in 14 of the 14 of 0.2 eV or more. It missed 4 distances between lines of unlike elements by 0.34 eV on average, or 0.16% (HSE06 by 0.26 eV and PBEsol by 0.53 eV), and by 0.5 at most. That met our own marks. It had no case like this one, with such a species on this sort of substrate, so these values' errors may be larger. On the molecules by which we chose the PAW files, r²SCAN's shifts differed on average from those of all-electron PySCF, whose whole core relaxes, by 0.03 eV for F (3%; 8 molecules; 0.01 eV in the final-state part alone) and 0.03 eV for O (2%; 8 molecules; 0.05 eV in the final-state part alone). In tests on a few insulators and semiconductors, a line moved by 0.03 eV on average and 0.16 at most with the holes twice as far apart, at the same coverage (21 holes, in PBEsol); by 0.03 eV on average and 0.10 at most with a thicker slab (9 holes, in PBEsol); by 0.01 eV on average and 0.08 at most with a finer k-mesh (15 holes, in PBEsol); by 0.03 eV on average and 0.13 at most with a cutoff of 600 eV and exact projectors (9 holes, in r²SCAN). Between our thin slabs of one compound, the distance of the substrate's own lines from each other varies by up to about 0.4 eV (0.7 in SrTiO₃). No shift of a surface species from a free molecule was checked against measurements, and such a one also has the error of the face's vacuum level. The lines are for this coverage, and include the field of the species in the other cells. In three PBEsol tests outside metals, a quarter of the coverage moved a line by 0.14 to 0.37 eV, or 14 to 27% of the species' change to the vacuum level. A line also depends on its structure: bonds 0.02 Å shorter moved one molecule's Hf 4f by 0.22 eV.", "not_calculated": "La's line, which charge transfer splits in two.", "substrate": {"about": "Its own lines are of a hole on one atom near the clean slab's middle, which is only 5 Å under its outermost atoms, moved by their initial-state shifts to the mean of that element's atoms there.", "doubt": "The energy of the hole in O was slow to settle, so such a line, and the shifts from it, are less sure.", "binding_energy_eV": {"O 1s": {"r²SCAN": 533.14, "HSE06": 533.09, "PBEsol": 533.43}}, "electronic_permittivity_in_the_slab's_middle_in_r²SCAN": 4.4, "change_of_the_vacuum_level_from_the_clean_face's_in_r²SCAN_eV": 0.29}, "lines": [{"line": "F 1s", "atom": "F1", "which_is": "F, bonded to 3 La of the surface", "atoms_like_it_with_itself": 1, "bond_lengths_ang": {"surface La": [2.39, 2.45, 2.79]}, "height_over_the_clean_face's_outermost_heavy_atom_ang": 0.7, "doubt": "Its energy was slow to settle, as La₂O₃'s is without a hole too, and so is a little less sure.", "binding_energy_eV": {"r²SCAN": 688.12, "HSE06": 688.03, "PBEsol": 688.18}, "shifts": [{"from": "free F2's F bonded to F", "eV": {"r²SCAN": -8.63, "HSE06": -8.71, "PBEsol": -8.66}, "initial-state_part_in_r²SCAN_eV": -5.54, "final-state_part_in_r²SCAN_eV": -3.09}], "in_r²SCAN": {"bader_charge_without_and_with_the_hole_e": [-0.81, -0.03], "species'_gain_of_bader_electrons_with_the_hole": 0.22, "correction_for_the_hole's_images_already_included_eV": 2.84}}, {"line": "F 1s", "atom": "F2", "which_is": "F, bonded to 2 La of the surface", "atoms_like_it_with_itself": 1, "bond_lengths_ang": {"surface La": [2.33, 2.38]}, "height_over_the_clean_face's_outermost_heavy_atom_ang": 0.7, "doubt": "Its energy was slow to settle, as La₂O₃'s is without a hole too, and so is a little less sure.", "binding_energy_eV": {"r²SCAN": 688.26, "HSE06": 688.18, "PBEsol": 688.3}, "shifts": [{"from": "free F2's F bonded to F", "eV": {"r²SCAN": -8.49, "HSE06": -8.55, "PBEsol": -8.54}, "initial-state_part_in_r²SCAN_eV": -5.44, "final-state_part_in_r²SCAN_eV": -3.05}], "in_r²SCAN": {"bader_charge_without_and_with_the_hole_e": [-0.8, -0.02], "species'_gain_of_bader_electrons_with_the_hole": 0.22, "correction_for_the_hole's_images_already_included_eV": 2.86}}, {"line": "O 1s", "atom": "O3", "which_is": "surface O bonded to O and 4 La", "atoms_like_it_with_itself": 1, "bond_lengths_ang": {"O": [1.48], "La": [2.61, 2.65, 2.76, 2.86]}, "height_over_the_clean_face's_outermost_heavy_atom_ang": -2.2, "doubt": "Its energy was slow to settle, as La₂O₃'s is without a hole too, and so is a little less sure.", "binding_energy_eV": {"r²SCAN": 536.18, "HSE06": 536.25, "PBEsol": 536.36}, "shifts": [{"from": "the substrate's own line", "eV": {"r²SCAN": 3.04, "HSE06": 3.16, "PBEsol": 2.94}, "initial-state_part_in_r²SCAN_eV": 2.64, "final-state_part_in_r²SCAN_eV": 0.4}], "in_r²SCAN": {"bader_charge_without_and_with_the_hole_e": [-0.77, -0.44], "correction_for_the_hole's_images_already_included_eV": 2.6}}, {"line": "O 1s", "atom": "O4", "which_is": "surface O bonded to O and 3 La", "atoms_like_it_with_itself": 1, "bond_lengths_ang": {"O": [1.48], "La": [2.42, 2.44, 2.53]}, "height_over_the_clean_face's_outermost_heavy_atom_ang": -1.4, "doubt": "Its energy was slow to settle, as La₂O₃'s is without a hole too, and so is a little less sure.", "binding_energy_eV": {"r²SCAN": 536.18, "HSE06": 536.27, "PBEsol": 536.39}, "shifts": [{"from": "the substrate's own line", "eV": {"r²SCAN": 3.04, "HSE06": 3.18, "PBEsol": 2.97}, "initial-state_part_in_r²SCAN_eV": 2.62, "final-state_part_in_r²SCAN_eV": 0.42}], "in_r²SCAN": {"bader_charge_without_and_with_the_hole_e": [-0.76, -0.46], "correction_for_the_hole's_images_already_included_eV": 2.61}}], "agreement_of_the_functionals": {"shifts_whose_sign_they_agree_on": 4, "shifts_whose_sign_they_disagree_on": 0, "their_mean_span": "0.14 eV, or 2% of the shifts' mean size"}, "clean_face's_top_atoms'_binding_energies_in_r²SCAN_eV": ["O bonded to 3 La, 0.0 Å deep: 533.11", "O bonded to 6 La, 2.1 Å deep: 532.89"], "structure": {"about": "In Å, with z along the outward normal. The atoms with lines are numbered, and the rest of the species and the slab's nearest atoms follow.", "cell_ang": [[11.786, 0.0, 0.0], [-5.893, 10.207, 0.0], [0.0, 0.0, 21.0]], "atoms": ["F1 0.00 0.00 0.00", "F2 -0.99 2.51 0.02", "O3 2.01 3.11 -2.88", "O4 1.01 2.36 -2.08", "La -0.15 4.31 -1.20", "La -2.05 0.71 -1.13", "La 2.10 0.46 -1.03", "La -0.14 1.82 -4.27", "La 1.87 5.29 -4.30", "La 3.85 1.81 -4.29", "O 2.00 -1.77 -0.62", "La 3.90 4.17 -1.17", "O -2.19 -1.57 -0.64", "La -0.13 -2.55 -1.11", "O 3.81 4.09 -4.90", "O -0.14 -0.58 -2.81", "O -2.11 2.97 -2.80", "O -0.09 4.10 -4.92", "O -2.12 5.32 -0.66", "O 1.90 5.25 -0.60", "O 1.86 0.71 -4.92", "O -4.03 1.83 -0.63", "O 3.90 1.87 -0.57"]}, "run_times": ["the ground state of a slab in VASP, in PBEsol and then r²SCAN and then HSE06, with its answer to a field (92 atoms): 2,882 s on 16 vCPUs (AMD EPYC).", "a core hole of a slab in VASP, in PBEsol and then r²SCAN and then HSE06, 4 runs (92 atoms): 1,516 to 2,091 s each on 16 vCPUs (AMD EPYC, Intel Xeon)."]}